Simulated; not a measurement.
{"step": "Ir(CH2CHCH2)* → Ir* + CH2CHCH2*", "face": "IrAl(110)", "about": "Part of a network of reactions for the thermal atomic layer deposition of IrAl on itself. The slab was cut from the crystal at rev-vdW-DF2's lattice (a = 3.006 Å), and is 6.5 Å thick, with its lowest 50% of atoms held and Al and Ir outermost. In rev-vdW-DF2 it had the lowest surface energy, by only 1 to 3%, of 8 endings of 5 low-index faces that aren't polar, each in its smallest cell, at chemical potentials midway between those of the film's equilibria with its two neighbouring solids. In rev-vdW-DF2's tests of this slab with Cl, CO and an adatom, a finer k-mesh than the energies' moved an energy of adsorption by up to 0.04 eV (2.2%), a wider cell (where the site was the same) by 0.02 eV (1.0%), and more held layers by 0.08 eV (4.1%), where the percentages are of those energies' mean size.", "method": "Plane-wave PAW DFT in our DFT code. rev-vdW-DF2 made the structures and vibrations, from starts that learned potentials proposed, and r²SCAN+rVV10, optB88-vdW and RPBE are single points on those structures. optB88-vdW is close kin to rev-vdW-DF2, so their agreement shows little, and RPBE has no dispersion, so it binds large fragments too weakly. A star marks what is adsorbed. Each fragment is alone in its cell on a clean face, where a film that grows is crowded and rough. Energies are electronic, with no zero-point energy unless they say so. The slab is Al32Ir32, with its lowest 32 atoms held, in a cell of 1.02 nm² by 25 Å, with a dipole correction. Its k-mesh is 2×2 shifted for structures and 3×3 for energies, which are extrapolated from a Gaussian smearing of 0.2 eV. Each energy had a search for lower electronic states. rev-vdW-DF2's also tested for a magnet, and the other methods have spin only where it found one. Wavenumbers are with the slab held still, so by the reduced mass the stretch of a bond to one of its atoms is too low, by up to about half where that atom is much the lighter. Reactants and products are each at their lowest found, and apart, from runs that aren't among those timed here. Atoms count as bonded within 1.22 times the sum of their covalent radii plus 0.1 Å, and hollows of different stacking aren't told apart.", "search": "The learned potential PET-MAD began 32 scans, and refined the lowest. Another learned potential climbed from 32 copies of the lowest tops. DFT tried 3 of the lowest paths, and a lower one may exist. Moves between sites and conformers are taken to be faster than the step. One calculator jumped between all these structures, which is the likely cause of any warning on its trajectory's energy.", "known_errors": ["Against 15 barriers of small molecules on Ru, Rh, Ir and NiAl, derived from measurements (three are those of functionals that match molecular beams, one of them RPBE), the mean absolute error was 0.41 eV (46% of the mean size) in rev-vdW-DF2, 0.50 (55%) in r²SCAN+rVV10, 0.35 (39%) in optB88-vdW and 0.16 (18%) in RPBE. On average rev-vdW-DF2 put the 7 from the gas 0.56 eV (77%) too low, the 5 splittings on the surface 0.29 eV (31%) too low and the 3 recombinations 0.28 eV (22%) too high. In rev-vdW-DF2, 29 differences between them of over 0.2 eV (0.87 on average) were 58% off, and 86% had the right sign. So rev-vdW-DF2 missed our pass mark (0.2 eV and 25%, with differences under 50% off and 85% right in sign). RPBE met it. Trends between faces are barely tested. No measured case had a halogen, a precursor or a large ligand, or was on Mo or a silicide.", "In all 26 whole reactions that were checked against tabulated enthalpies (of metal halides, carbonyls and RuO₄), all four methods put the way from the gaseous precursor to the film too far uphill, by a mean 1.6 to 1.9 eV a molecule (47% to 57% of the mean size). Their spread doesn't show this error, and how it's shared among the steps is unknown.", "A random 162 steps were searched again on PET-MAD alone, about three times as hard and from another seed. In rev-vdW-DF2 its top was over 0.1 eV lower (about 14% of a typical barrier) in 24, and that much higher in 11. Only 10 of the lower ones were converged saddles that lead to the products, and those were at most 0.5 eV lower.", "As a test of the program alone, VASP made r²SCAN+rVV10 single points on the same structures for 1099 steps of smaller fragments without spin. Its barriers differed from our DFT code's by a mean 0.004 eV (0.6% of their mean size), and by at most 0.03."], "outcome": "The top is a saddle that was converged on DFT's forces, with a negative curvature along its mode. DFT relaxations from its two sides gave the structures before and after it. Those could stop at 0.05 eV/Å, so either may be a shelf and no true minimum. It's the highest point of a path of several stages, not all of which DFT followed.", "top_above_the_reactants_eV": {"rev-vdW-DF2": 1.49, "r²SCAN+rVV10": 1.58, "optB88-vdW": 1.5, "RPBE": 1.87, "range": "0.38 eV, 24% of their mean size (0.09 eV without RPBE)"}, "reaction_energy_eV": {"rev-vdW-DF2": 0.56, "r²SCAN+rVV10": 0.64, "optB88-vdW": 0.6, "RPBE": 0.83, "range": "0.27 eV, 41% of their mean size (0.08 eV without RPBE)", "signs": "agree"}, "rates": {"about": "By transition-state theory, at kT/h over the highest in free energy of the top and the two sides, with no tunnelling, diffusion or count of equivalent paths. Where two fragments meet, a constant is per site, and is to be multiplied by both coverages. The adsorbate's atoms vibrate harmonically on a rigid slab, with imaginary modes and those under 50 cm⁻¹ raised to that, which understates the entropy of what is loosely bound.", "°C": [200, 300, 400], "forward": {"rev-vdW-DF2_zero_point_change_to_the_top_eV": -0.08, "rev-vdW-DF2_prefactor_over_the_top_at_300_°C_per_s": "3.1e+12", "log10_rate_constant_per_s": {"rev-vdW-DF2": [-2.5, 0.1, 2.0], "r²SCAN+rVV10": [-3.5, -0.7, 1.3], "optB88-vdW": [-2.7, 0.0, 1.9], "RPBE": [-6.6, -3.2, -0.9], "range": [4.1, 3.3, 2.9], "range_without_RPBE": [1.0, 0.8, 0.7]}}, "backward": {"rev-vdW-DF2_zero_point_change_to_the_top_eV": -0.07, "rev-vdW-DF2_prefactor_over_the_top_at_300_°C_per_s": "5.6e+12", "log10_rate_constant_per_s": {"rev-vdW-DF2": [3.6, 5.3, 6.4], "r²SCAN+rVV10": [3.4, 5.1, 6.3], "optB88-vdW": [3.9, 5.5, 6.6], "RPBE": [2.4, 4.2, 5.5], "range": [1.5, 1.3, 1.1], "range_without_RPBE": [0.5, 0.4, 0.3]}}}, "in_rev-vdW-DF2": {"apart": {"Ir(CH2CHCH2)*": "Ir to 2 Al and 1 Ir", "Ir*": "Ir to 2 Al and 2 Ir", "CH2CHCH2*": "C to 1 Ir (×3)"}, "along_the_path": {"before": {"eV_against_the_top_on_the_structures_mesh": -0.55, "parting_Ir1–C5_Å": 2.1, "bonded": "Ir to 2 Al and 1 Ir; C to 1 Ir (×2); C to 1 Al"}, "top": {"eV_against_the_top_on_the_structures_mesh": 0.0, "parting_Ir1–C5_Å": 3.07, "bonded": "Ir to 2 Al and 2 Ir; C to 1 Ir (×2)"}, "after": {"eV_against_the_top_on_the_structures_mesh": -0.15, "parting_Ir1–C5_Å": 3.19, "bonded": "Ir to 2 Al and 2 Ir; C to 1 Al and 1 Ir; C to 1 Ir (×2)"}}, "at_the_top": {"bonds_to_the_slab_Å": {"Ir1–Al(s)": [2.31, 2.35], "Ir1–Ir(s)": [2.67, 2.68], "C2–Ir(s)": [2.4], "C7–Ir(s)": [2.3]}, "own_bonds_Å": {"C2–H3": 1.1, "C2–H4": 1.1, "C2–C5": 1.45, "C5–H6": 1.11, "C5–C7": 1.42, "C7–H8": 1.09, "C7–H9": 1.1}, "bader_charge_e": -1.4, "bader_charges_e": {"Ir1": -1.15, "C2": -0.24, "H3": 0.06, "H4": 0.03, "C5": -0.1, "H6": 0.03, "C7": -0.11, "H8": 0.04, "H9": 0.04}, "work_function_eV": {"clean": 5.22, "with_it": 4.56}, "d_band_centre_of_the_bonded_atoms_when_clean_eV": -1.69, "largest_move_of_a_slab_atom_Å": 0.34, "wavenumbers_cm-1": "93i 73 118 118 132 150 211 309 322 450 615 706 855 866 924 948 973 1167 1205 1338 1413 1450 2778 2951 2985 3034 3074", "structure_Å": "Ir1 0.00 0.00 1.44; C2 -2.82 -2.35 1.92; H3 -3.16 -1.44 2.42; H4 -3.48 -3.20 2.14; C5 -1.41 -2.64 2.15; H6 -0.80 -1.77 2.47; C7 -0.72 -3.87 2.10; H8 0.24 -3.90 2.61; H9 -1.31 -4.79 2.21; Al(s) 1.03 1.44 -0.04; Al(s) -0.97 -1.37 -0.21; Ir(s) 1.71 -1.26 -0.18; Ir(s) -1.76 1.18 -0.18; Ir(s) -3.56 -1.38 -0.14; Ir(s) -0.08 -3.81 -0.11"}}, "run_times": ["a search for a fragment's poses with the learned potential PET-MAD (73 atoms): 924 s on 16 vCPUs (Intel Xeon).", "a search for a step's saddles with the learned potential PET-MAD (73 atoms): 1,285 s on 16 vCPUs (AMD EPYC).", "rev-vdW-DF2 search for a saddle and its ends in our DFT code, with the learned potential PET-MAD choosing the steps, 2 runs (73 atoms): 338 to 540 s each on 16 vCPUs (AMD EPYC).", "rev-vdW-DF2 relaxation of a slab in our DFT code (64 atoms): 18 s on 16 vCPUs (AMD EPYC).", "rev-vdW-DF2 single point on a slab in our DFT code, with a search for lower electronic states, 3 runs (64 to 73 atoms): 13 to 648 s each on 16 vCPUs (AMD EPYC, Intel Xeon).", "r²SCAN+rVV10 single point on a slab in our DFT code, with a search for lower electronic states, 2 runs (64 to 73 atoms): 79 to 280 s each on 16 vCPUs (AMD EPYC, Intel Xeon).", "optB88-vdW single point on a slab in our DFT code, with a search for lower electronic states, 2 runs (64 to 73 atoms): 30 to 52 s each on 16 vCPUs (AMD EPYC, Intel Xeon).", "RPBE single point on a slab in our DFT code, with a search for lower electronic states, 2 runs (64 to 73 atoms): 19 to 88 s each on 16 vCPUs (AMD EPYC, Intel Xeon).", "searches for saddles and their ends with a learned potential, and not DFT (73 atoms): 7 s on one shared H100.", "rev-vdW-DF2 force constants of an adsorbate by finite differences in our DFT code, 2 runs (73 atoms): 251 to 771 s each on 16 vCPUs (AMD EPYC, Intel Xeon)."]}